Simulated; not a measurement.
{"formula": "CdCN2", "space_group": "R-3m", "property": "Raman spectrum", "method": {"name": "harmonic modes at Γ, from force constants, Born charges and Raman tensors by perturbation theory in r²SCAN, with Placzek's formula for a powder's areas at 532 nm and 300 K, off resonance", "program": "The DFT code, with our own scripts for the modes, their symmetries and their areas", "known_error": "In our tests on 40 insulators, half of 110 measured Raman lines were met within 1.4%, and nine in ten within 7%; the line of largest area was the one that is measured strongest in 8 of 10 crystals (whose spectra we took from memory), and no efficiency was set against a measured one."}, "notes": ["Strongest means of largest area. Widths aren't calculated, and a narrow line may stand taller.", "Only a few kinds of bond are examined in naming a mode's motion, so it may also stretch others.", "The remaining notes are on the crystal's structure and ground state.", "The gap in r²SCAN is typically 20 to 30% too narrow, by our tests."], "caution": "Some of these results are doubtful; see the notes after them.", "values": {"lines_allowed_by_symmetry": 2, "strongest_line_cm-1": 214, "strongest_line_percent_of_area": 68, "strongest_line_efficiency_1e-9_per_cm_per_sr": 770, "total_efficiency_1e-9_per_cm_per_sr": 1100, "lines": [{"frequency_cm-1": 214, "symmetry": "Eg", "area_percent_of_strongest": 100, "kinetic_energy_and_motion": "N 100%; turns CN₂ groups"}, {"frequency_cm-1": 1316, "symmetry": "A1g", "area_percent_of_strongest": 48, "kinetic_energy_and_motion": "N 100%; stretches C–N symmetrically"}], "optical_modes_by_where_symmetry_allows_them": {"Raman": "A1g + Eg", "infrared": "2A2u + 2Eu"}, "mean_electronic_permittivity": 4.14}, "structure": {"cell": {"a": 3.547, "c": 14.549}, "sites": [["Cd", "3a", 0, 0, 0], ["C", "3b", 0, 0, 0.5], ["N", "6c", 0, 0, 0.4156]], "relaxed_in": "r²SCAN", "starting_structure": "a measured one from the Crystallography Open Database"}, "ground_state": {"method": "r²SCAN", "program": "dft", "energy_above_hull_meV_per_atom": 0, "magnetic_order": "none"}, "notes_on_the_results": {"notes": ["With a least direct gap of only 2.79 eV in r²SCAN, the Raman strengths are rough, and in our test a gap of 1.2 eV gave ZnO the wrong strongest line. They grow fast as a gap narrows, so any error in the gap shows in them, and a laser of 2.33 eV that is near the real gap, or above it, gives other strengths, by resonance.", "A separate calculation of its harmonic spectrum, by frozen waves, found no imaginary mode at its own wavevectors."]}, "run_times": {"this_property": ["r²SCAN DFPT Γ-point phonons, permittivity and Born charges with their ground state (4 atoms, 320 k-points, further k-points of its own for the field's response): 14 s on 4 vCPUs (AMD EPYC).", "r²SCAN DFPT Raman tensors and χ⁽²⁾ with their ground state (4 atoms, 7×7×7 k-mesh, further k-points of its own for the field's response): 17 s on 16 vCPUs (AMD EPYC).", "Together these used 5.5 vCPU-minutes."]}}